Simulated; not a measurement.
{"formula": "Hg7CdH12", "space_group": "P-1", "property": "electric field gradients and quadrupole couplings", "method": {"name": "r²SCAN", "program": "dft", "known_error": "These runs use's own PAW data, which differ from the ground state's."}, "notes": ["The gradients are for atoms at rest. Vzz is the tensor's principal value of largest size. A coupling is the size of eQVzz/h, for the isotope's tabulated quadrupole moment Q (Stone, IAEA, INDC(NDS)-0833, 2021). A site's number counts its element's sites in the structure's order.", "Spin–orbit coupling is left out, which can move the gradients at and beside Hg. In our tests it moved some heavy elements' by next to nothing, and Bi's in Bi₂Se₃ by over half.", "Our tests had no ²H."], "caution": "Some of these results are doubtful; see the notes after them.", "structure": {"cell": {"a": 6.438, "b": 7.749, "c": 8.183, "alpha": 62.75, "beta": 91.19, "gamma": 79.06}, "sites": [["Hg", "1a", 0, 0, 0], ["Hg", "2i", 0.2221, 0.308, 0.1033], ["Hg", "2i", 0.3861, 0.5959, 0.2178], ["Hg", "2i", 0.4705, 0.1707, 0.5674], ["Cd", "1d", 0.5, 0, 0], ["H", "2i", 0.0307, 0.1535, 0.5352], ["H", "2i", 0.0613, 0.4583, 0.6942], ["H", "2i", 0.0588, 0.8647, 0.4069], ["H", "2i", 0.1458, 0.4553, 0.6338], ["H", "2i", 0.1923, 0.7585, 0.7892], ["H", "2i", 0.2838, 0.7821, 0.7341]], "relaxed_in": "r²SCAN", "starting_structure": "a calculated one from the Alexandria database"}, "values": {"sites": {"Hg1": {"Vzz_1e21_V_per_m2": 13.8, "asymmetry": 0.99, "isotope": "201Hg", "quadrupole_coupling_size_MHz": 130, "highest_NQR_line_MHz": 74.5}, "Hg2": {"Vzz_1e21_V_per_m2": -12.4, "asymmetry": 0.65, "Vzz_axis": "at 89° to the line to its nearest atom, an H", "isotope": "201Hg", "quadrupole_coupling_size_MHz": 116, "highest_NQR_line_MHz": 62.3}, "Hg3": {"Vzz_1e21_V_per_m2": -17.0, "asymmetry": 0.65, "Vzz_axis": "towards a neighbouring Cd", "isotope": "201Hg", "quadrupole_coupling_size_MHz": 159, "highest_NQR_line_MHz": 85.0}, "Hg4": {"Vzz_1e21_V_per_m2": 15.3, "asymmetry": 0.39, "Vzz_axis": "towards a neighbouring H", "isotope": "201Hg", "quadrupole_coupling_size_MHz": 143, "highest_NQR_line_MHz": 73.2}, "Cd": {"Vzz_1e21_V_per_m2": -3.61, "asymmetry": 0.96}, "H1": {"Vzz_1e21_V_per_m2": 3.12, "asymmetry": 0.0, "isotope": "2H", "quadrupole_coupling_size_MHz": 0.216, "highest_NQR_line_MHz": 0.162}, "H2": {"Vzz_1e21_V_per_m2": 3.11, "asymmetry": 0.0, "isotope": "2H", "quadrupole_coupling_size_MHz": 0.215, "highest_NQR_line_MHz": 0.161}, "H3": {"Vzz_1e21_V_per_m2": 3.13, "asymmetry": 0.0, "isotope": "2H", "quadrupole_coupling_size_MHz": 0.216, "highest_NQR_line_MHz": 0.162}, "H4": {"Vzz_1e21_V_per_m2": 3.12, "asymmetry": 0.0, "isotope": "2H", "quadrupole_coupling_size_MHz": 0.215, "highest_NQR_line_MHz": 0.162}, "H5": {"Vzz_1e21_V_per_m2": 3.08, "asymmetry": 0.0, "isotope": "2H", "quadrupole_coupling_size_MHz": 0.213, "highest_NQR_line_MHz": 0.159}, "H6": {"Vzz_1e21_V_per_m2": 3.08, "asymmetry": 0.0, "isotope": "2H", "quadrupole_coupling_size_MHz": 0.213, "highest_NQR_line_MHz": 0.16}}}, "ground_state": {"method": "r²SCAN", "program": "dft", "energy_above_hull_meV_per_atom": 70, "magnetic_order": "none"}, "notes_on_the_results": {"notes": ["At Cd, H1, H2, H3, H4, H5 and H6, a coarser mesh of k-points may change the gradient by up to a quarter, or by 0.04 × 10²¹ V/m² where it is small.", "We haven't compared a gradient at Hg1, Hg2, Hg3 and Hg4 with measurement, so the known error doesn't cover it.", "Where the asymmetry is near 1, Vzz's sign and axis say little."]}, "run_times": {"this_property": ["r²SCAN single point with electric field gradients (20 atoms, 560 k-points): 84 s on 16 vCPUs (Intel Xeon).", "r²SCAN single point with electric field gradients on a coarser k-mesh as a check (20 atoms, 288 k-points): 24 s on 16 vCPUs (Intel Xeon).", "Together these used 29 vCPU-minutes."]}}